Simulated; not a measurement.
{"formula": "Ca3Zn4Si4", "space_group": "Immm", "property": "relaxed structure and formation energy", "method": {"name": "r²SCAN", "program": "dft", "known_error": "On alloys and other crystals with few anions or none in our tests, it missed measured formation enthalpies by 0.05 eV per atom and volumes by 1.5% on average. Its competing phases and elements may have used one too. Put on one zero, their energies agreed within 0.13 meV per atom in nine of ten, but about one magnetic run in fifty ended in another state."}, "notes": ["A learned potential took the relaxation's first steps, and DFT finished it. No distortion of lower symmetry was looked for, except any that an order of spins or orbitals brings, so the crystal may be unstable against one.", "The hull is built from a list of measured and predicted phases of these elements, in the same method. Most of those were relaxed by a learned potential and then loosely by DFT, which in a few left the potential's cell as it was.", "The states at the Fermi level are averaged over about 0.1 eV.", "A label such as Ca1 counts that element's sites, in the structure's order.", "The formation energy is relative to fcc Ca, hcp Zn and diamond Si.", "Our list of phases has no other structure of this formula, so none was compared."], "structure": {"cell": {"a": 4.149, "b": 4.206, "c": 24.574}, "sites": [["Ca", "2a", 0, 0, 0], ["Ca", "4j", 0.5, 0, 0.1468], ["Zn", "4i", 0, 0, 0.2504], ["Zn", "4j", 0.5, 0, 0.4055], ["Si", "4i", 0, 0, 0.4523], ["Si", "4j", 0.5, 0, 0.3084]], "relaxed_in": "r²SCAN", "before_relaxation": {"source": "a calculated one from the Open Quantum Materials Database", "space_group": "Immm", "cell": {"a": 4.163, "b": 4.208, "c": 24.756}, "sites": [["Ca", "2a", 0, 0, 0], ["Ca", "4j", 0.5, 0, 0.1462], ["Zn", "4i", 0, 0, 0.2502], ["Zn", "4j", 0.5, 0, 0.4057], ["Si", "4i", 0, 0, 0.4527], ["Si", "4j", 0.5, 0, 0.3089]]}}, "values": {"formation_energy_eV_per_atom": -0.446, "energy_above_hull_meV_per_atom": 3, "cohesive_energy_eV_per_atom": 3.25, "band_gap_eV": 0.0, "states_at_fermi_level_per_eV_per_atom": 0.24, "unenhanced_sommerfeld_coefficient_mJ_per_K2_per_mol_of_atoms": 0.56, "density_g_per_cm3": 3.83, "volume_Å3_per_atom": 19.5, "magnetic_order": "none", "dimensions_of_bonding": 3, "is_polar": false, "nearest_neighbours_Å": {"Si–Si": 2.35, "Zn–Si": 2.37, "Ca–Zn": 3.13, "Ca–Si": 3.15}, "neighbours": {"Ca1": "4 Zn at 3.13 Å and 8 Si at 3.18 Å", "Ca2": "6 Si (4 at 3.15 and 2 at 3.22 Å) and 8 Zn (4 at 3.22, 2 at 3.28 and 2 at 3.29 Å)", "Zn1": "4 Si (2 at 2.52 and 2 at 2.55 Å), 4 Zn at 2.95 Å and 4 Ca (2 at 3.28 and 2 at 3.29 Å)", "Zn2": "3 Si (2 at 2.37 and 1 at 2.39 Å) and 6 Ca (2 at 3.13 and 4 at 3.22 Å)", "Si1": "1 Si at 2.35 Å, 2 Zn at 2.37 Å and 6 Ca (4 at 3.18 and 2 at 3.22 Å)", "Si2": "5 Zn (1 at 2.39, 2 at 2.52 and 2 at 2.55 Å) and 4 Ca at 3.15 Å"}, "lowest_mixture_of_other_formulas": [{"formula": "Ca2Zn5Si3", "space_group": "P4mm", "share_of_atoms": 0.455, "formation_energy_eV_per_atom": -0.361, "structure_is_by_analogy": true}, {"formula": "Ca3Zn2Si4", "space_group": "P-62m", "share_of_atoms": 0.409, "formation_energy_eV_per_atom": -0.519, "structure_is_from": "our own calculations"}, {"formula": "CaZnSi", "space_group": "P6_3/mmc", "share_of_atoms": 0.136, "formation_energy_eV_per_atom": -0.53, "structure_is_from": "the Materials Project"}], "energy_above_that_mixture_meV_per_atom": 3}, "notes_on_the_results": {"notes": ["The relaxed crystal is itself among the listed phases, one from OQMD.", "No lower state came from starting with parallel spins."]}, "run_times": {"relaxation_and_ground_state": ["The learned potential PET-MAD, first guess at the structure, which DFT may not use (11 atoms): 9 s on 4 vCPUs (AMD EPYC).", "r²SCAN single point, 5 runs (11 atoms): from 11 s (144 k-points, spin-polarised, light settings) to 29 s (400 k-points) on 4 vCPUs (AMD EPYC), summing to 92 s.", "r²SCAN relaxation (11 atoms, 200 k-points, 5 steps): 11 s on 16 vCPUs (Intel Xeon).", "r²SCAN single point with band energies (11 atoms, 200 k-points, bands at 174 k-points): 16 s on 16 vCPUs (AMD EPYC).", "Together these used 14 vCPU-minutes."]}}